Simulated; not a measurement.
{"formula": "BaRh5Sb2", "space_group": "Immm", "property": "Mössbauer parameters", "of": {"nucleus": "121Sb"}, "method": {"name": "r²SCAN", "program": "dft", "known_error": "In our tests its isomer shifts missed 16 measured ones by 0.5 mm/s on average, and its quadrupole couplings missed 83 measured ones of various elements, three of them Sb's, by 10% in the median."}, "notes": ["The parameters are for atoms at rest. Velocities are for the γ ray of 37.13 keV. The coupling is eQVzz, for the ground level's tabulated quadrupole moment Q of −543 mb (Stone, IAEA, INDC(NDS)-0833, 2021).", "The isomer shift is against InSb, from the density at the nucleus by a straight line that is fitted to the measured shifts of 16 sites. In our tests that line put InSb itself at +0.47 mm/s, and not at zero. How well it ranks similar crystals hasn't been tested.", "Spin–orbit coupling is left out, which can move the gradients at and beside Sb. In our tests it moved some heavy elements' by next to nothing, and Bi's in Bi₂Se₃ by over half."], "structure": {"cell": {"a": 4.062, "b": 7.246, "c": 10.549}, "sites": [["Ba", "2a", 0, 0, 0], ["Rh", "2d", 0.5, 0, 0.5], ["Rh", "8l", 0, 0.1896, 0.3587], ["Sb", "4j", 0.5, 0, 0.2613]], "relaxed_in": "r²SCAN", "starting_structure": "a guess, made by putting other elements into a known structure and scaling its cell"}, "values": {"sites": {"Sb": {"isomer_shift_mm_per_s": 2.12, "quadrupole_coupling_mm_per_s": -5.32, "Vzz_1e21_V_per_m2": 12.1, "asymmetry": 0.11, "Vzz_axis": "along a"}}}, "ground_state": {"method": "r²SCAN", "program": "dft", "energy_above_hull_meV_per_atom": 127, "magnetic_order": "none"}, "notes_on_the_results": {"notes": ["By Löwdin's projections, Sb's valence shell holds 1.46 s and 3.21 p electrons, of which the p orbital along the axis of Vzz holds 1.01 electrons, and the two across it 1.10 each on average. These counts move charge from anions to cations, so they compare only between sites with like neighbours, and to about 0.03 electron. In our tests an imbalance of under 0.2 electron followed the gradient poorly. In a few test crystals an s electron was worth about −19 mm/s of shift, and a p electron +1."]}, "run_times": {"this_property": ["r²SCAN single point with electric field gradients, 2 runs (8 atoms): 19 s (1,296 k-points) and 23 s (2,560 k-points) on 16 vCPUs (AMD EPYC).", "r²SCAN single point (8 atoms, 540 k-points): 34 s on 4 vCPUs (AMD EPYC).", "Together these used 13 vCPU-minutes."]}}